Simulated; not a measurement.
{"guest": "Br", "face": "tetragonal WSi₂(112)", "about": "Br in place of Si, from the face inwards. That bears on whether it gathers at the face of a growing film of WSi2, or is buried in it. The face was cut from the crystal with a = 3.23, c = 7.86 Å, with Si outermost. Its outer atoms shift off their symmetric places, in patterns that lie within 0.02 eV a cell of one another.", "method": "Plane-wave PAW DFT in VASP 6.6.1, with its usual datasets at 450 eV. rev-vdW-DF2 made the structures, from the proposals of the learned potential PET-MAD. RPBE, BEEF-vdW and r²SCAN+rVV10 are single points on those, with all lengths scaled to each one's own lattice. The face is an ideal one, in a small cell with no other defect, and energies are electronic unless they say otherwise. The slab is W20Si48, 10.4 Å thick with its lowest 20 atoms held, in a cell of 0.83 nm² by 24 Å. Its k-mesh is 3×2 shifted for structures and 4×4 shifted for energies, which are extrapolated from a Gaussian smearing of 0.2 eV, and have a dipole correction. The slab's runs have no spin, and each state was tested for a magnet from one start in rev-vdW-DF2. Against rev-vdW-DF2's, lengths are +0.5% in RPBE, +0.0% in BEEF-vdW, -0.6% in r²SCAN+rVV10. The guest is counted from HBr less ½ H2, in the gas, and the atom that it replaces from solid Si, which needn't be in equilibrium with this compound.", "search": "One Si atom was replaced in each of 4 of its planes. At each site, PET-MAD relaxed 32 starts up to 1.5 Å off the site, and DFT the lowest one or two that stayed within 2.4 Å of it and left the other atoms on theirs. Any structure in which whole planes of the film had slid was set aside, even if lower, since these values are for the unfaulted film. The guest may be lower between the atoms, on top of the face, or where a neighbour has filled the site, none of which is sought here, and nor is any barrier.", "known_errors": ["Our check against measurements, mostly quoted ones, had only lone atoms in pure metals, with no halogen and only two on a lattice site. It added the interstitials' zero-point energies. For the deepest H's energy against the enthalpy of solution in the bulk, in 14 cases (H), rev-vdW-DF2 was off by a mean 0.11 eV (24% of their mean size), and by 21% in the changes between them, which met our mark. The first figure is 42% in RPBE, 52% in BEEF-vdW and 23% in r²SCAN+rVV10. For the face's state against the deepest, beside the enthalpy of segregation, in 15 cases (C, S, Si and H), rev-vdW-DF2 was off by a mean 0.29 eV (23% of their mean size), and by 56% in the changes between them, which missed our mark. The first figure is 25% in RPBE, 25% in BEEF-vdW and 30% in r²SCAN+rVV10. Those on a lattice site were off by 0.70 eV (50%) and 0.75 eV (79%), against measurements that we had marked beforehand as weak.", "In random samples, the differences between a case's states and tops moved by a mean 0.01 eV (1% of their mean size) and at most 0.10 eV, in 174 cases, with two more k-points each way in rev-vdW-DF2. Lone atoms' formation energies then moved by a mean 0.01 eV (1% of their mean size) and at most 0.14 eV, in 171 cases. The Bader charges' grid wasn't tested.", "Our DFT code, a second code with its own datasets, differed on the energies between states and tops by a mean 0.02 eV (1% of their mean size) and at most 0.14 eV, in 122 cases, and in r²SCAN+rVV10 by a mean 0.02 eV (1% of their mean size) and at most 0.15 eV, in 122 cases. It didn't repeat the formation energies.", "On lattice sites, a larger slab moved those differences in rev-vdW-DF2 by a mean 0.11 eV (13% of their mean size) and at most 0.53 eV, in 18 cases, and the formation energies by a mean 0.09 eV (5% of their mean size) and at most 0.59 eV, in 20 cases.", "Between the atoms, a larger slab moved those differences in rev-vdW-DF2 by a mean 0.08 eV (4% of their mean size) and at most 0.37 eV, in 9 cases, and the formation energies by a mean 0.05 eV (4% of their mean size) and at most 0.20 eV, in 9 cases.", "With three times the starts, on the same potential, 1 of 119 states and 1 of 15 tops were new or over 0.05 eV lower."], "sites": [{"site_under_the_outermost_atoms_Å": 0.0, "the_guest_lies": "beside or over the vacancy, rather than in it", "formation_energy_eV": {"rev-vdW-DF2": -0.73, "RPBE": -0.21, "BEEF-vdW": -0.59, "r²SCAN+rVV10": -0.63, "range": "0.52 eV, 96% of their mean size", "signs": "agree"}, "energy_over_that_at_4.4_Å_eV": {"rev-vdW-DF2": -4.59, "RPBE": -4.9, "BEEF-vdW": -5.01, "r²SCAN+rVV10": -5.07, "range": "0.48 eV, 10% of their mean size", "signs": "agree"}, "in_rev-vdW-DF2": {"move_off_the_site_Å": 1.61, "height_over_the_clean_face's_outermost_atoms_Å": 1.15, "nearest_neighbours_Å": {"W": [2.58]}, "bader_charge_e": -0.49, "largest_move_of_a_film_atom_Å": 0.32, "it_and_its_neighbours_Å": "Br 0.00 0.00 1.15; W -0.05 -1.13 -1.17"}}, {"site_under_the_outermost_atoms_Å": 0.5, "the_guest_lies": "beside or over the vacancy, rather than in it", "formation_energy_eV": {"rev-vdW-DF2": -0.58, "RPBE": -0.09, "BEEF-vdW": -0.44, "r²SCAN+rVV10": -0.61, "range": "0.52 eV, 121% of their mean size", "signs": "agree"}, "energy_over_that_at_4.4_Å_eV": {"rev-vdW-DF2": -4.44, "RPBE": -4.78, "BEEF-vdW": -4.85, "r²SCAN+rVV10": -5.05, "range": "0.61 eV, 13% of their mean size", "signs": "agree"}, "in_rev-vdW-DF2": {"move_off_the_site_Å": 1.88, "height_over_the_clean_face's_outermost_atoms_Å": 0.99, "nearest_neighbours_Å": {"Si": [2.42], "W": [2.71]}, "bader_charge_e": -0.54, "largest_move_of_a_film_atom_Å": 0.51, "it_and_its_neighbours_Å": "Br 0.00 0.00 0.99; Si -1.66 -1.47 0.02; W -1.20 1.04 -1.21"}}, {"site_under_the_outermost_atoms_Å": 2.5, "the_guest_lies": "in the site", "formation_energy_eV": {"rev-vdW-DF2": 3.69, "RPBE": 4.56, "BEEF-vdW": 4.27, "r²SCAN+rVV10": 4.33, "range": "0.87 eV, 21% of their mean size", "signs": "agree"}, "energy_over_that_at_4.4_Å_eV": {"rev-vdW-DF2": -0.17, "RPBE": -0.12, "BEEF-vdW": -0.14, "r²SCAN+rVV10": -0.11, "range": "0.06 eV, 44% of their mean size", "signs": "agree"}, "in_rev-vdW-DF2": {"move_off_the_site_Å": 0.08, "height_over_the_clean_face's_outermost_atoms_Å": -2.44, "nearest_neighbours_Å": {"W": [2.59, 2.64, 2.64, 2.65, 2.67], "Si": [2.72, 2.74, 2.76, 2.76, 2.83]}, "bader_charge_e": -0.52, "largest_move_of_a_film_atom_Å": 0.49, "it_and_its_neighbours_Å": "Br 0.00 0.00 -2.44; W 0.00 2.29 -1.22; W -0.01 -2.33 -1.20; W 2.28 1.16 -3.12; W -2.28 1.15 -3.12; W 0.00 0.03 -5.11; Si 0.00 -2.34 -3.83; Si 0.00 2.37 -3.81; Si -2.35 -1.13 -1.51; Si 2.33 -1.14 -1.48; Si -0.29 -0.13 0.38"}}, {"site_under_the_outermost_atoms_Å": 4.4, "the_guest_lies": "in the site", "formation_energy_eV": {"rev-vdW-DF2": 3.86, "RPBE": 4.68, "BEEF-vdW": 4.42, "r²SCAN+rVV10": 4.44, "range": "0.82 eV, 19% of their mean size", "signs": "agree"}, "in_rev-vdW-DF2": {"move_off_the_site_Å": 0.09, "height_over_the_clean_face's_outermost_atoms_Å": -4.32, "nearest_neighbours_Å": {"W": [2.55, 2.61, 2.68, 2.68, 2.72], "Si": [2.73, 2.73, 2.77, 2.79, 3.01]}, "bader_charge_e": -0.52, "largest_move_of_a_film_atom_Å": 0.3, "it_and_its_neighbours_Å": "Br 0.00 0.00 -4.32; W 0.00 2.25 -3.13; W 0.00 -2.31 -3.11; W -2.29 1.15 -5.09; W 2.30 1.15 -5.09; W 0.00 0.03 -7.04; Si -2.39 -1.17 -3.71; Si 2.39 -1.17 -3.71; Si 0.00 2.34 -5.80; Si 0.00 -2.36 -5.81; Si 0.00 0.07 -1.31"}}], "doubts": ["Some of these results are doubtful; see the notes after them."], "notes_on_the_results": {"doubts": ["The state at 2.5 Å isn't the lowest that was found. A structure with one of the film's atoms moved by over 1.5 Å lies 0.05 eV lower, in rev-vdW-DF2 on the structures' mesh, and such structures weren't sought for themselves."]}, "run_times": ["rev-vdW-DF2 single points on a crystal at several volumes in VASP, 2 runs (2 to 3 atoms): 327 to 395 s each on 16 vCPUs (AMD EPYC, Intel Xeon).", "RPBE single points on a crystal at several volumes in VASP, 2 runs (2 to 3 atoms): 23 to 76 s each on 16 vCPUs (AMD EPYC, Intel Xeon).", "BEEF-vdW single points on a crystal at several volumes in VASP, 2 runs (2 to 3 atoms): 395 to 552 s each on 16 vCPUs (AMD EPYC).", "r²SCAN+rVV10 single points on a crystal at several volumes in VASP, 2 runs (2 to 3 atoms): 250 to 367 s each on 16 vCPUs (AMD EPYC).", "a search with the learned potential PET-MAD, 5 runs (68 atoms): 88 to 132 s each on 16 vCPUs (AMD EPYC, Intel Xeon).", "rev-vdW-DF2 relaxation of a slab in VASP, with the learned potential PET-MAD choosing the steps, 10 runs (68 atoms): 608 to 1,207 s each on 16 vCPUs (AMD EPYC, Intel Xeon).", "rev-vdW-DF2 single point on a slab in VASP, with Bader's charges by critic2, 5 runs (68 atoms): 570 to 719 s each on 16 vCPUs (AMD EPYC, Intel Xeon).", "RPBE, BEEF-vdW and r²SCAN+rVV10 single points on a slab in VASP, 5 runs (68 atoms): 1,797 to 3,207 s each on 16 vCPUs (AMD EPYC).", "rev-vdW-DF2 test for spin in VASP, 5 runs (68 atoms): 691 to 1,159 s each on 16 vCPUs (AMD EPYC, Intel Xeon).", "rev-vdW-DF2 relaxation of a molecule, and its single points in four functionals, in VASP, 2 runs (2 atoms): 132 to 145 s each on 16 vCPUs (AMD EPYC)."]}